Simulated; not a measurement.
{"formula": "ZnTa2O6", "space_group": "Pbcn", "property": "point defect", "of": {"defect": "Ti on Ta's site", "site": ["Ta", "4c", 0, 0.7802, 0.25]}, "method": {"name": "r²SCAN supercell at one k-point, searched from several starting structures in PBEsol, corrected for its size, and set against HSE06's band edges", "program": "VASP 6.6.1, with our DFT code for the band edges and the permittivity, and pydefect 0.10.1 for the correction", "known_error": "Twenty-four acceptors' levels were 0.26 eV from measured ones on average, and mostly too deep; formation energies were 0.5 eV off for Schottky and Frenkel pairs, nearly all in halides, and a like calculation of neutral oxygen vacancies was 0.8 eV off."}, "notes": ["Only the nearest neighbours are listed, so longer bonds may be left out. In such a compound of Ta, HSE06's gap may be too wide as well as too narrow, and the levels' depths err with it. The edges' error also passes into the formation energies of charged states, and of those with a shallow or localised carrier.", "The remaining notes are on the crystal's structure and ground state.", "In a wide-gap oxide of Ti, V, Nb, Ta, Mo or W, the gap in r²SCAN is typically 0 to 15% below the measured edge of absorption, by our tests."], "caution": "Some of these results are doubtful; see the notes after them.", "values": {"host_band_gap_eV": 4.65, "stable_charges": [-1, -2], "further_charges_may_be_stable": true, "transition_levels": [{"charges": "-1/-2", "above_valence_band_eV": 4.12, "below_conduction_band_eV": 0.54}], "formation_energy_with_fermi_level_at_valence_band_top_eV": {"-1": 2.58, "-2": 6.7}, "formation_energy_with_fermi_level_in_mid_gap_eV": 0.26, "growth_for_these_energies": {"favours_the_defect": "most", "chemical_potentials_from_elements_at_0_K_eV": {"Ti": -7.78, "Ta": -8.13}, "in_equilibrium_with": ["O₂ gas at 1000 K and 1 bar", "solid TiO₂ from the Materials Project", "solid Zn₂Ti₃O₈ from the Materials Project"]}, "unpaired_electrons": {"-1": 0, "-2": 1}}, "structure": {"cell": {"a": 4.707, "b": 17.119, "c": 5.059}, "sites": [["Zn", "4c", 0, 0.1022, 0.25], ["Ta", "4c", 0, 0.444, 0.25], ["Ta", "4c", 0, 0.7802, 0.25], ["O", "8d", 0.2187, 0.4646, 0.5719], ["O", "8d", 0.2299, 0.1286, 0.5987], ["O", "8d", 0.239, 0.2106, 0.0738]], "relaxed_in": "r²SCAN", "starting_structure": "a measured one from the Crystallography Open Database"}, "ground_state": {"method": "r²SCAN", "program": "our DFT code", "energy_above_hull_meV_per_atom": 0, "magnetic_order": "none"}, "notes_on_the_results": {"notes": ["Charges from +1 to −2 were calculated, in a supercell of 144 atoms whose images lie 10.1 Å apart. There, at one mean-value k-point, away from Γ, VASP relaxed 13 defect structures with PBEsol, and then, with r²SCAN, the best at each charge that the defect held. A relaxation stops, often at its first step in the second functional, once it is predicted to gain under 4 meV more in the first or 8 meV in the second, and that gain is counted. One that runs out of steps may have up to 50 meV left. The size correction (after Kumagai and Oba) uses a static permittivity of 27 to 52 by axis. Of two sites it is on the one that is lowest at a charge of −1, by 0.24 eV in PBEsol. Its other charges were started only there, and on another site its levels may differ.", "Aligned by the mean electrostatic potential, HSE06's valence-band top lies 0.80 eV below r²SCAN's, and its conduction-band bottom 0.35 eV above r²SCAN's, whose gap is 3.50 eV with the supercell's settings. These values leave out spin–orbit coupling, which narrows the ground state's gap by 0.09 eV. Unless it is said below, a deep level stays put while those edges move, so its depth changes by that edge's shift.", "It isn't known whether the defect can turn positive.", "At a charge of −1, it has 6 O at 1.91 to 2.04 Å, where Ta had 6 O at 1.93 to 2.05 Å. At a charge of −2, with one unpaired electron and 75% of the atoms' spin on one Ti, it has 6 O at 1.98 to 2.07 Å, where Ta had 6 O at 1.93 to 2.05 Å. At a charge of 0 the defect has the localised hole. 61% of its orbital is on one O, with 18% on another O nearby. The first O's bond to Ta, of 1.90 Å, lengthens by 0.18 Å, its bond to Ti, of 2.04 Å, lengthens by 0.09 Å, and its bond to Zn, of 2.07 Å, lengthens by 0.02 Å.", "At a charge of +1 it or the atoms near it can rearrange, but the best such structure that was found misses being stable by 0.32 eV where it comes nearest: it has 6 O at 1.86 to 2.12 Å, where Ta had 6 O at 1.93 to 2.05 Å, and lies 0.4 Å off the site, and one O atom has moved 1.6 Å off its site, and two O have formed a bond of 1.47 Å.", "The following capture's numbers are only for information, and aren't settled, since the energy of one of its two charges isn't. At a charge of 0 the defect can capture an electron from the conduction-band bottom, which frees 4.03 eV. The atoms then move, by 3.5 amu^½ Å in mass-weighted distance, and give 1.23 eV to phonons, so the emission peaks at 2.80 eV. Of that relaxation, 0.25 eV is the correction for the cell's size, mostly for the ions' polarisation beyond it. The motion and its forces are only those within the cell. By the forces that set off that motion, the phonons' mean energy is 58 meV, and so the Huang–Rhys factor is 21. That makes the band 0.63 eV wide at half its height in the cold, and 0.70 eV at 300 K. The two states' parabolas cross 1.6 eV up, which is the classical barrier to capture without light. Any error in HSE06's gap passes into these energies.", "At a charge of −2 at least one starting structure didn't settle, or rearranged the whole cell, and is left out. Where Ti has a partly filled d or f shell, its levels are less sure, since r²SCAN misplaces such a shell.", "A hole traps itself beside it by 0.62 eV, and in the perfect crystal by 0.67 eV, so the defect hardly binds it, and the energy and levels at a charge of 0 aren't counted.", "These numbers aren't settled, and are only for information. With the Fermi level at the valence-band top, the formation energy came out at 2.28 eV at a charge of +1 and 1.96 eV at 0. A localised carrier's energy is from an orbital of the distorted cell without it, and moves with its band edge from r²SCAN to HSE06. Counted from the valence-band top, the runs put the level (0/−1) at 0.62 eV.", "O₂ is taken as no richer than at 1000 K and 1 bar, and all else is at 0 K. With the Fermi level less than 2.07 eV below the conduction-band bottom its energy is below zero, so it would form until it had pushed the Fermi level back."]}, "run_times": {"this_property": ["Our DFT code, r²SCAN single point (36 atoms, 24 k-points): 17 s on 4 vCPUs (AMD EPYC).", "Our DFT code, HSE06 single point with band energies (36 atoms, 18 k-points, bands at 5 k-points): 3.6 min on 16 vCPUs (AMD EPYC).", "Our DFT code, r²SCAN single point with band energies (36 atoms, 50 k-points, bands at 4 k-points): 11 s on 16 vCPUs (AMD EPYC).", "Our DFT code, r²SCAN DFPT Γ-point phonons, permittivity and Born charges with their ground state (36 atoms, 24 k-points, further k-points of its own for the field's response): 2.3 min on 16 vCPUs (AMD EPYC).", "pydefect, finite-size charge corrections, 20 runs: 2 to 5 s each on 4 vCPUs (AMD EPYC), summing to 66 s.", "Its runs, timed or not, include those on the perfect crystal, and any on an element, but not those behind its hull of competing phases."]}}